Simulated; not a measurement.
{"material": "amorphous SiO₂/largely crystalline HfO₂ with an oxide layer of 50% Bi and 50% Rb", "family": "dipole layers between amorphous silica and largely crystalline hafnia", "design": {"dopant": "Rb", "codopant": "Bi", "share": 50}, "added_cations_1e14_per_cm2": {"Bi": 3.63, "Rb": 3.63}, "method": "Learned potentials made this structure. NEP89 quenched the two films, and PET-MAD relaxed them, and then, with every mass set to 25 u, melted the middle of the stack at 5000 K, held it at 3200 K for 4.5 ps, cooled it to 1400 K in 9 ps and then to 100 K, and relaxed it. r²SCAN at 500 eV (PAW, Γ point, dipole correction) then relaxed it for up to 12 steps, towards 0.12 eV/Å. Atoms tagged 0 stayed where the potentials put them, and those tagged 2 moved as one body. The undoped stacks' and crystalline oxides' values were calculated beforehand in the DFT code, with the same PAW files. A threshold shift is the vacuum step of a blank, which is the same stack with a layer of HfO₂, less this stack's.", "check_against_measurements": "This method missed its check: for six elements, differences between mean shifts were 0.32 V off, where 0.25 was allowed and predicting no change gives 0.44. That supports a large change's direction, and not its size. The other quantities are unchecked. No measured shift was compared for Bi. No measured shift was compared for Rb.", "limits": "There is no silicon channel, gate metal or fixed charge, and the layer was put at the interface by hand. The potentials have no explicit long-range electrostatics. PET-MAD's energies favour large dipoles more than r²SCAN's do, so it probably exaggerates differences between layers. The slab's free faces can set its gap. The melt's height is fixed by an assumed volume for each oxide, which the added thickness mostly repeats.", "note": "This is one small glass. Its step scatters from glass to glass by 0.6 to 1.2 V, depending on the layer, so only the mean of many is a prediction. A state's shares are as the DFT code divides it among the atoms, and another division would give other shares.", "zero_of_the_shifts": "The blank only adds HfO₂ to HfO₂, which should shift nothing, yet its vacuum step lies 0.26 ± 0.05 V from that of the stack with no layer, for an unknown cause. So the zero of these shifts is unsure by about that much, and those from the blank were mostly more negative than the measured ones.", "threshold_shift_of_all_cells_V": {"mean": -1.422, "standard_error": 0.084, "cells": 125, "mean_from_the_stack_with_no_layer": -1.171}, "r2SCAN": {"vacuum_step_hafnia_less_silica_eV": -0.212, "slab_gap_eV": 3.071, "highest_filled_state_shares": {"O": 0.77, "Si": 0.02, "Hf": 0.02, "Rb": 0.01, "Bi": 0.18}, "lowest_empty_state_shares": {"O": 0.43, "Si": 0.01, "Hf": 0.07, "Rb": 0.04, "Bi": 0.46}, "threshold_shift_V": -1.313, "largest_force_left_eV_per_angstrom": 0.108, "dopants": {"Bi": {"effective_coordination_number": 3.52, "oxygen_bond_angstrom": 2.174, "share_of_its_oxygens_on_Si": 0.54, "share_of_its_oxygens_on_Hf": 0.38}, "Rb": {"effective_coordination_number": 4.85, "oxygen_bond_angstrom": 2.912, "share_of_its_oxygens_on_Si": 0.62, "share_of_its_oxygens_on_Hf": 0.29}}, "Si_O_Si_bridges": 43, "oxygens_on_one_Si": 10, "O_O_bonds": 0}, "structure_from_the_learned_potentials": {"cell_angstrom": [10.5, 10.5, 30.0], "elements": "O Si Si O O O Si O O O O Si O Si Si O Si Si O O O Si Si O O O O O O O O O Si O O O Si Si O O O Si O O O O Si O Si O Si O O O O Si O O Si Si O O Si Si O O Si O Si O O O Hf O O Hf O O Hf O O O Hf Hf Hf O O Hf O O Hf O O Hf O O O Hf O O O O O O Hf Hf O O O O O O O O O O O Hf Hf O O O O O O Hf Hf O O Hf O O Hf Hf Hf O O O O Hf O Hf Hf Hf Rb O O O O O Rb Bi Bi O Bi Rb O Rb O Bi", "tags": "1101111001111010111110111011011110010100000000110000011001111100100100001221221122211221221112221111111221112112122212211121221222112222211112211111111111111111", "positions_angstrom": [[1.532, 2.512, 9.781], [1.603, 7.875, 9.558], [0.545, 3.571, 9.071], [0.563, 2.43, 12.208], [10.493, 4.583, 10.213], [8.427, 3.159, 12.289], [4.676, 2.217, 12.005], [4.433, 6.752, 5.484], [5.133, 9.379, 5.98], [9.42, 9.536, 10.877], [4.882, 5.554, 9.741], [9.985, 6.024, 10.812], [9.245, 0.686, 12.879], [8.955, 9.348, 7.12], [9.118, 8.809, 16.939], [5.259, 4.156, 5.54], [1.867, 8.823, 13.783], [9.505, 9.575, 12.534], [3.224, 8.933, 12.771], [5.166, 1.749, 10.485], [7.069, 5.497, 12.488], [8.358, 6.497, 8.374], [3.252, 9.786, 11.378], [5.772, 3.308, 12.464], [3.226, 3.028, 11.844], [4.256, 7.725, 7.921], [8.639, 6.427, 9.951], [9.809, 5.98, 12.372], [6.817, 6.023, 8.298], [9.22, 9.95, 15.915], [0.536, 9.229, 12.954], [10.421, 7.735, 16.998], [5.628, 0.372, 9.754], [9.848, 2.943, 8.096], [9.446, 10.3, 8.334], [0.335, 4.027, 20.728], [4.066, 5.213, 5.918], [1.914, 2.19, 11.325], [5.896, 3.523, 7.95], [5.955, 1.586, 6.024], [10.474, 4.151, 5.807], [6.244, 3.152, 6.404], [1.408, 8.662, 8.157], [2.59, 8.597, 5.916], [10.284, 9.016, 6.195], [8.441, 7.936, 7.694], [7.109, 4.039, 11.857], [9.318, 1.574, 10.381], [6.064, 0.06, 6.638], [7.864, 3.404, 6.218], [1.165, 8.214, 6.624], [2.559, 4.74, 5.47], [1.379, 4.453, 7.973], [7.212, 0.034, 9.939], [4.727, 9.801, 10.638], [1.242, 4.994, 6.422], [0.971, 6.608, 6.453], [2.519, 6.539, 9.492], [9.496, 1.996, 11.949], [8.855, 0.117, 9.826], [4.566, 1.037, 13.089], [6.992, 4.086, 10.224], [9.262, 3.897, 6.882], [3.867, 6.323, 8.711], [2.351, 8.96, 10.391], [5.434, 0.229, 8.138], [4.122, 8.143, 6.323], [0.363, 7.293, 10.337], [6.134, 4.733, 9.011], [9.126, 5.378, 7.524], [7.634, 10.082, 6.481], [3.843, 5.244, 7.517], [5.813, 6.901, 16.921], [5.638, 7.747, 22.713], [5.637, 10.47, 22.52], [3.589, 7.803, 18.782], [9.138, 7.746, 22.712], [7.39, 5.261, 24.474], [2.073, 5.176, 20.31], [9.452, 1.196, 18.788], [9.14, 10.47, 22.52], [0.387, 2.82, 24.524], [9.138, 3.968, 24.101], [8.914, 4.874, 20.299], [0.31, 2.59, 19.284], [3.887, 5.261, 24.475], [9.136, 2.496, 22.712], [5.541, 5.525, 19.996], [3.887, 8.069, 24.527], [7.387, 2.819, 24.53], [0.428, 7.812, 19.25], [0.405, 1.285, 20.908], [9.335, 3.815, 18.702], [9.139, 9.217, 24.103], [0.388, 8.069, 24.526], [0.389, 0.012, 24.477], [2.178, 10.02, 14.836], [2.101, 10.409, 20.329], [9.836, 5.325, 15.27], [3.185, 1.956, 15.936], [4.468, 5.929, 18.225], [9.22, 9.075, 18.63], [3.748, 9.186, 20.424], [0.387, 5.262, 24.475], [2.138, 3.967, 24.101], [7.681, 7.679, 19.231], [4.007, 1.199, 20.959], [7.647, 8.009, 17.057], [7.388, 0.01, 24.477], [1.969, 9.084, 18.705], [2.037, 1.302, 18.814], [9.14, 5.221, 22.517], [0.697, 6.584, 20.9], [2.139, 10.47, 22.52], [5.638, 5.221, 22.519], [5.638, 2.496, 22.714], [7.334, 1.252, 20.951], [5.638, 3.968, 24.102], [7.387, 6.632, 23.001], [3.793, 6.435, 20.754], [4.287, 3.876, 20.124], [0.329, 9.311, 20.619], [2.138, 2.495, 22.712], [4.262, 8.217, 16.919], [3.888, 2.82, 24.528], [3.888, 1.381, 23.003], [9.152, 0.038, 20.319], [7.388, 8.069, 24.529], [2.137, 5.221, 22.518], [2.138, 9.217, 24.102], [6.883, 5.904, 18.413], [7.319, 6.434, 20.878], [0.387, 6.631, 23.0], [5.639, 9.217, 24.103], [0.386, 1.381, 23.002], [2.137, 7.747, 22.71], [3.888, 0.011, 24.478], [7.522, 9.245, 20.537], [5.602, 0.977, 19.027], [5.599, 9.97, 20.408], [6.978, 3.948, 20.231], [7.387, 1.381, 23.003], [3.887, 6.632, 23.001], [5.696, 2.415, 20.451], [0.251, 1.477, 15.443], [1.928, 6.517, 18.729], [1.79, 7.335, 14.374], [5.66, 8.151, 19.233], [6.1, 5.962, 15.312], [1.852, 3.868, 18.587], [7.662, 3.679, 16.668], [8.413, 6.485, 13.966], [3.485, 2.606, 18.007], [2.443, 0.676, 11.449], [1.009, 6.17, 16.055], [4.186, 5.666, 13.357], [8.395, 8.593, 13.084], [6.588, 7.835, 11.126], [9.334, 6.507, 19.22], [4.084, 0.295, 15.122]]}, "structure_after_r2SCAN": {"cell_angstrom": [10.5, 10.5, 30.0], "elements": "O Si Si O O O Si O O O O Si O Si Si O Si Si O O O Si Si O O O O O O O O O Si O O O Si Si O O O Si O O O O Si O Si O Si O O O O Si O O Si Si O O Si Si O O Si O Si O O O Hf O O Hf O O Hf O O O Hf Hf Hf O O Hf O O Hf O O Hf O O O Hf O O O O O O Hf Hf O O O O O O O O O O O Hf Hf O O O O O O Hf Hf O O Hf O O Hf Hf Hf O O O O Hf O Hf Hf Hf Rb O O O O O Rb Bi Bi O Bi Rb O Rb O Bi", "tags": "1101111001111010111110111011011110010100000000110000011001111100100100001221221122211221221112221111111221112112122212211121221222112222211112211111111111111111", "positions_angstrom": [[1.561, 2.522, 9.738], [1.643, 7.9, 9.563], [0.545, 3.571, 9.071], [0.636, 2.496, 12.173], [10.504, 4.599, 10.192], [8.491, 3.224, 12.248], [4.753, 2.285, 11.921], [4.433, 6.752, 5.484], [5.133, 9.379, 5.98], [9.478, 9.589, 10.956], [4.88, 5.546, 9.735], [10.027, 6.052, 10.778], [9.309, 0.781, 12.878], [8.955, 9.348, 7.12], [9.653, 9.524, 16.712], [5.259, 4.156, 5.54], [2.078, 9.05, 13.842], [9.671, 9.69, 12.623], [3.368, 9.056, 12.768], [5.241, 1.826, 10.398], [7.172, 5.556, 12.484], [8.358, 6.497, 8.374], [3.335, 9.844, 11.352], [5.818, 3.395, 12.414], [3.287, 3.07, 11.762], [4.256, 7.725, 7.921], [8.657, 6.445, 9.951], [9.942, 5.998, 12.342], [6.817, 6.023, 8.298], [9.769, 10.628, 15.651], [0.724, 9.409, 13.005], [10.916, 8.418, 16.827], [5.692, 0.418, 9.736], [9.848, 2.943, 8.096], [9.446, 10.3, 8.334], [0.978, 4.88, 20.579], [4.066, 5.213, 5.918], [1.977, 2.224, 11.276], [5.896, 3.523, 7.95], [5.955, 1.586, 6.024], [10.474, 4.151, 5.807], [6.244, 3.152, 6.404], [1.408, 8.662, 8.157], [2.59, 8.597, 5.916], [10.284, 9.016, 6.195], [8.441, 7.936, 7.694], [7.171, 4.11, 11.833], [9.387, 1.604, 10.366], [6.064, 0.06, 6.638], [7.864, 3.404, 6.218], [1.165, 8.214, 6.624], [2.559, 4.74, 5.47], [1.379, 4.453, 7.973], [7.273, 0.066, 9.927], [4.802, 9.852, 10.606], [1.242, 4.994, 6.422], [0.971, 6.608, 6.453], [2.509, 6.533, 9.469], [9.561, 2.06, 11.928], [8.919, 0.131, 9.853], [4.659, 1.078, 12.951], [7.041, 4.118, 10.199], [9.262, 3.897, 6.882], [3.867, 6.323, 8.711], [2.461, 8.926, 10.406], [5.434, 0.229, 8.138], [4.122, 8.143, 6.323], [0.368, 7.341, 10.297], [6.134, 4.733, 9.011], [9.126, 5.378, 7.524], [7.634, 10.082, 6.481], [3.843, 5.244, 7.517], [6.344, 7.644, 16.765], [6.246, 8.631, 22.532], [6.245, 11.354, 22.339], [4.173, 8.676, 18.649], [9.745, 8.63, 22.531], [7.997, 6.144, 24.294], [2.697, 6.031, 20.13], [10.044, 2.103, 18.592], [9.748, 11.354, 22.339], [0.995, 3.704, 24.344], [9.746, 4.851, 23.92], [9.534, 5.768, 20.155], [0.945, 3.473, 19.124], [4.495, 6.145, 24.294], [9.744, 3.38, 22.531], [6.146, 6.398, 19.876], [4.495, 8.953, 24.346], [7.995, 3.703, 24.349], [1.0, 8.664, 19.056], [0.992, 2.144, 20.723], [10.016, 4.761, 18.538], [9.747, 10.1, 23.922], [0.996, 8.952, 24.345], [0.996, 0.895, 24.296], [2.46, 10.265, 14.85], [2.675, 11.244, 20.175], [10.128, 5.641, 15.368], [3.697, 2.269, 15.917], [5.027, 6.809, 18.11], [9.772, 9.923, 18.374], [4.346, 10.075, 20.263], [0.994, 6.145, 24.294], [2.746, 4.85, 23.92], [8.239, 8.556, 19.034], [4.638, 2.077, 20.779], [8.177, 8.757, 16.846], [7.995, 0.893, 24.296], [2.56, 9.94, 18.533], [2.656, 2.142, 18.695], [9.747, 6.104, 22.336], [1.289, 7.445, 20.712], [2.746, 11.353, 22.339], [6.246, 6.105, 22.338], [6.246, 3.38, 22.533], [7.908, 2.113, 20.75], [6.246, 4.851, 23.921], [7.995, 7.516, 22.82], [4.391, 7.336, 20.588], [4.886, 4.763, 19.967], [0.884, 10.174, 20.408], [2.746, 3.379, 22.531], [4.84, 9.072, 16.74], [4.496, 3.704, 24.347], [4.495, 2.264, 22.822], [9.735, 0.916, 20.118], [7.996, 8.952, 24.348], [2.745, 6.104, 22.337], [2.746, 10.1, 23.921], [7.443, 6.743, 18.272], [7.91, 7.328, 20.706], [0.995, 7.515, 22.82], [6.246, 10.101, 23.922], [0.994, 2.264, 22.821], [2.745, 8.631, 22.529], [4.496, 0.894, 24.297], [8.119, 10.13, 20.337], [6.169, 1.917, 18.802], [6.2, 10.876, 20.225], [7.608, 4.819, 20.084], [7.995, 2.265, 22.822], [4.495, 7.516, 22.82], [6.281, 3.319, 20.294], [0.853, 2.089, 15.283], [2.514, 7.369, 18.56], [2.048, 7.559, 14.444], [6.238, 9.08, 19.034], [6.422, 6.565, 15.22], [2.493, 4.683, 18.396], [8.144, 3.849, 16.965], [8.62, 6.539, 13.98], [4.108, 3.304, 17.76], [2.47, 0.702, 11.355], [1.258, 6.554, 16.188], [4.372, 5.808, 13.453], [8.631, 8.67, 13.263], [6.718, 7.988, 11.314], [9.895, 7.396, 19.084], [4.424, 0.462, 15.124]]}, "run_times": ["melt and quench of 2 cells with the learned potential PET-MAD, 64 runs (160 atoms): 1,852 to 6,949 s each on 4 vCPUs (AMD EPYC, Intel Xeon).", "r²SCAN relaxation, 125 runs (160 atoms): 99 to 931 s each on 16 vCPUs (AMD EPYC, Intel Xeon).", "HSE06 single point, 3 runs (160 atoms): 389 to 431 s each on 16 vCPUs (AMD EPYC)."]}